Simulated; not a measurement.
{"formula": "Ti2BiAs", "space_group": "P6_3/mmc", "property": "plasma frequency and Fermi velocity", "method": {"name": "r²SCAN", "program": "The DFT code and BoltzTraP2 26.3.1", "known_error": "In our tests on 28 metals, its plasma frequencies missed the measured ones by 13% in the median and were mostly too high, most of all in the magnets Fe and FeSn, at 1.7 and 2.6 times the measured."}, "notes": ["BoltzTraP2 interpolated the bands from 684 irreducible k-points. The sums over the Fermi surface are at 300 K, without spin–orbit coupling. The plasma frequency is Drude's, unscreened. All electrons are taken to have one mean free path λ, which isn't calculated. Correlations that make electrons heavier are left out."], "structure": {"cell": {"a": 3.785, "c": 12.843}, "sites": [["Ti", "4f", "1/3", "2/3", 0.6014], ["Bi", "2c", "1/3", "2/3", 0.25], ["As", "2a", 0, 0, 0]], "relaxed_in": "r²SCAN", "starting_structure": "a calculated one from the Alexandria database"}, "values": {"plasma_frequency_eV": 2.14, "rms_fermi_velocity_1e5_m_per_s": 3.02, "resistivity_times_mean_free_path_1e-16_ohm_m2": 34.8, "lowest_plasma_frequency_eV": 2.11, "highest_plasma_frequency_eV": 2.2, "resistivity_times_mean_free_path_along_best_axis_1e-16_ohm_m2": 34.1, "resistivity_times_mean_free_path_along_worst_axis_1e-16_ohm_m2": 36.2}, "ground_state": {"method": "r²SCAN", "program": "dft", "energy_above_hull_meV_per_atom": 29, "magnetic_order": "none"}, "notes_on_the_results": {"notes": ["The plasma frequency is 2.11 eV in the ab plane and 2.20 along c, with a root mean square of 2.14. On their own k-mesh, these sums have 0.38 states per eV and atom at the Fermi level.", "The resistivity times λ is 34.1 × 10⁻¹⁶ Ω m² in the ab plane and 36.2 along c, with a harmonic mean of 34.8."]}, "run_times": {"this_property": ["r²SCAN single point with band energies, 2 runs (8 atoms, 363 k-points): 15 s (bands at 57 k-points) and 18 s (bands at 99 k-points) on 4 vCPUs (AMD EPYC).", "r²SCAN single point with band energies, 5 runs (8 atoms, 363 k-points): from 9 s (bands at 305 k-points) to 15 s (bands at 684 k-points) on 16 vCPUs (AMD EPYC), summing to 61 s.", "BoltzTraP2, band interpolation and Boltzmann transport, 4 runs (8 atoms, 9 bands): from 3 s (57 irreducible k-points) to 8 s (684 irreducible k-points) on 4 vCPUs (AMD EPYC), summing to 20 s.", "Together these used 20 vCPU-minutes."]}}